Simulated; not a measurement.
{"series": "Ga0.75Sc0.25N with n B on cation sites, in a cell of 48 formula units, stress-free", "what_changes": "the number n", "about": "These values are gathered from the members' own records, and the series may have further members that aren't given here. A pair of members is compared in the methods that have both. The methods disagree on it if two put it in opposite orders, each by more than any stated margin, and it's otherwise too close to tell if one is within that margin. Signs are counted likewise. A percentage is null where the mean size is within the margin. Agreement between methods doesn't show that they're right.", "quantities": [{"quantity": "the rock salt phase's energy over the wurtzite phase's, in meV per formula unit", "methods_and_checks": ["DFT, from structures that the learned potential PET-MAD proposed. Each semilocal functional has its own relaxations, and any other method is a single point on those of r²SCAN+rVV10. Rock salt's cations are always quasi-random. The nearest checks against measurements follow, for r²SCAN+rVV10. The dopant's share past which rock salt is lower than wurtzite, against where it first appears in films: 33% off on 4 values (mark 25%). This missed our marks. It's 49% against 35 to 40% in AlScN, 37% against 58% in ZnMgO, and 19% against 30% in AlCrN."], "members": [{"member": "n = 0 (Ga36Sc12N48)", "r²SCAN+rVV10": 472.4, "r²SCAN": 528.8, "PBEsol": 446.8, "LDA": 443.6, "HSE06": 536.8}, {"member": "n = 1 (Ga35Sc12BN48)", "r²SCAN+rVV10": 464.0, "r²SCAN": 516.1, "PBEsol": 439.9, "LDA": 438.3, "HSE06": 524.7}, {"member": "n = 2 (Ga34Sc12B2N48)", "r²SCAN+rVV10": 449.5, "r²SCAN": 496.3, "PBEsol": 428.1, "LDA": 428.5, "HSE06": 505.3}, {"member": "n = 4 (Ga32Sc12B4N48)", "note": "Its own record lists a doubt. In r²SCAN, the rock salt phase distorted past our own limit of 0.40 Å rms.", "r²SCAN+rVV10": 428.5, "PBEsol": 404.7, "LDA": 404.9, "HSE06": 475.0}, {"member": "n = 6 (Ga30Sc12B6N48)", "r²SCAN+rVV10": 417.6, "r²SCAN": 451.8, "PBEsol": 402.9, "LDA": 407.3, "HSE06": 460.1}, {"member": "n = 8 (Ga28Sc12B8N48)", "note": "No value, as the rock salt phase distorted past our own limit of 0.40 Å rms."}], "agreement": {"margin": 2.0, "all methods": {"on_each_member's_sign": {"agree": 5, "disagree": 0}, "on_each_pair's_order": {"agree": 9, "disagree": 1}}, "PBEsol against r²SCAN+rVV10": {"on_each_member's_sign": {"agree": 5, "disagree": 0}, "on_each_pair's_order": {"agree": 9, "disagree": 0, "too_close_to_tell": 1}, "mean_difference": -21.9, "mean_absolute_difference_as_percent_of_the_mean_size": 4.9, "mean_absolute_difference_in_changes_between_members_as_percent_of_their_mean_size": 16.9}, "LDA against r²SCAN+rVV10": {"on_each_member's_sign": {"agree": 5, "disagree": 0}, "on_each_pair's_order": {"agree": 9, "disagree": 1}, "mean_difference": -21.9, "mean_absolute_difference_as_percent_of_the_mean_size": 4.9, "mean_absolute_difference_in_changes_between_members_as_percent_of_their_mean_size": 28.7}, "HSE06 against r²SCAN+rVV10": {"on_each_member's_sign": {"agree": 5, "disagree": 0}, "on_each_pair's_order": {"agree": 10, "disagree": 0}, "mean_difference": 54.0, "mean_absolute_difference_as_percent_of_the_mean_size": 12.1, "mean_absolute_difference_in_changes_between_members_as_percent_of_their_mean_size": 40.0}, "r²SCAN against r²SCAN+rVV10": {"on_each_member's_sign": {"agree": 4, "disagree": 0}, "on_each_pair's_order": {"agree": 6, "disagree": 0}, "mean_difference": 47.4, "mean_absolute_difference_as_percent_of_the_mean_size": 10.5, "mean_absolute_difference_in_changes_between_members_as_percent_of_their_mean_size": 40.2}}}, {"quantity": "the wurtzite phase's gap, in eV", "methods_and_checks": ["DFT, from structures that the learned potential PET-MAD proposed. Each semilocal functional has its own relaxations, and any other method is a single point on those of r²SCAN+rVV10. The gap counts a defect's level. The nearest checks against measurements follow. The HSE06 gap, against AlScN, AlBN, AlYN and ZnMgO films: 12% off on 13 values (mark 10%); the changes are 39% off; 7 of 8 go the right way. This missed our marks."], "members": [{"member": "n = 0 (Ga36Sc12N48)", "r²SCAN+rVV10": 2.83, "r²SCAN": 2.83, "PBEsol": 2.38, "LDA": 2.59, "HSE06": 3.66}, {"member": "n = 1 (Ga35Sc12BN48)", "r²SCAN+rVV10": 2.85, "r²SCAN": 2.86, "PBEsol": 2.41, "LDA": 2.62, "HSE06": 3.68}, {"member": "n = 2 (Ga34Sc12B2N48)", "r²SCAN+rVV10": 2.88, "r²SCAN": 2.88, "PBEsol": 2.44, "LDA": 2.65, "HSE06": 3.71}, {"member": "n = 4 (Ga32Sc12B4N48)", "r²SCAN+rVV10": 2.3, "r²SCAN": 2.29, "PBEsol": 1.89, "LDA": 2.1, "HSE06": 3.12}, {"member": "n = 6 (Ga30Sc12B6N48)", "r²SCAN+rVV10": 2.28, "r²SCAN": 2.27, "PBEsol": 1.85, "LDA": 2.02, "HSE06": 3.11}, {"member": "n = 8 (Ga28Sc12B8N48)", "r²SCAN+rVV10": 2.57, "r²SCAN": 2.54, "PBEsol": 2.15, "LDA": 2.31, "HSE06": 3.4}], "agreement": {"margin": 0.03, "all methods": {"on_each_member's_sign": {"agree": 6, "disagree": 0}, "on_each_pair's_order": {"agree": 12, "disagree": 0, "too_close_to_tell": 3}}, "r²SCAN against r²SCAN+rVV10": {"on_each_member's_sign": {"agree": 6, "disagree": 0}, "on_each_pair's_order": {"agree": 12, "disagree": 0, "too_close_to_tell": 3}, "mean_difference": -0.00667, "mean_absolute_difference_as_percent_of_the_mean_size": 0.4, "mean_absolute_difference_in_changes_between_members_as_percent_of_their_mean_size": 4.9}, "PBEsol against r²SCAN+rVV10": {"on_each_member's_sign": {"agree": 6, "disagree": 0}, "on_each_pair's_order": {"agree": 12, "disagree": 0, "too_close_to_tell": 3}, "mean_difference": -0.432, "mean_absolute_difference_as_percent_of_the_mean_size": 16.5, "mean_absolute_difference_in_changes_between_members_as_percent_of_their_mean_size": 5.5}, "LDA against r²SCAN+rVV10": {"on_each_member's_sign": {"agree": 6, "disagree": 0}, "on_each_pair's_order": {"agree": 12, "disagree": 0, "too_close_to_tell": 3}, "mean_difference": -0.237, "mean_absolute_difference_as_percent_of_the_mean_size": 9.0, "mean_absolute_difference_in_changes_between_members_as_percent_of_their_mean_size": 8.1}, "HSE06 against r²SCAN+rVV10": {"on_each_member's_sign": {"agree": 6, "disagree": 0}, "on_each_pair's_order": {"agree": 12, "disagree": 0, "too_close_to_tell": 3}, "mean_difference": 0.828, "mean_absolute_difference_as_percent_of_the_mean_size": 31.6, "mean_absolute_difference_in_changes_between_members_as_percent_of_their_mean_size": 1.0}}}, {"quantity": "the barrier to uniform reversal by the layered hexagonal structure, in meV per formula unit", "methods_and_checks": ["DFT, from structures that the learned potential PET-MAD proposed. Each semilocal functional has its own relaxations, and any other method is a single point on those of r²SCAN+rVV10. A barrier is its top over the starting state, so it leaves out the larger climb from any lower structure on the way. Barriers have no measured values. The nearest checks against measurements follow, for r²SCAN+rVV10. The steepest slope of a uniform reversal's energy against its polarisation, in stress-free cells, against alloy films' coercive fields: 4.0 times as large on 9 values (mark 50%). This missed our marks. In clamped AlScN it's 6 times. Films switch by nuclei and moving walls. That slope's relative changes, against those of coercive fields: the changes are 39% off; 12 of 14 go the right way. This met our marks."], "members": [{"member": "n = 0 (Ga36Sc12N48)", "r²SCAN+rVV10": 268.2, "r²SCAN": 278.8, "PBEsol": 248.3, "LDA": 252.1, "HSE06": 276.1}, {"member": "n = 1 (Ga35Sc12BN48)", "r²SCAN+rVV10": 261.4, "r²SCAN": 270.0, "PBEsol": 244.7, "LDA": 249.8, "HSE06": 268.0}, {"member": "n = 2 (Ga34Sc12B2N48)", "r²SCAN+rVV10": 252.6, "r²SCAN": 259.1, "PBEsol": 238.8, "LDA": 244.9, "HSE06": 257.1}, {"member": "n = 4 (Ga32Sc12B4N48)", "r²SCAN+rVV10": 252.7, "r²SCAN": 260.7, "PBEsol": 236.6, "LDA": 240.8, "HSE06": 261.4}, {"member": "n = 6 (Ga30Sc12B6N48)", "r²SCAN+rVV10": 254.0, "r²SCAN": 257.2, "PBEsol": 232.1, "LDA": 229.6, "HSE06": 260.1}, {"member": "n = 8 (Ga28Sc12B8N48)", "r²SCAN+rVV10": 236.1, "r²SCAN": 232.4, "PBEsol": 237.2, "LDA": 249.3, "HSE06": 236.2}], "agreement": {"margin": 2.0, "all methods": {"on_each_member's_sign": {"agree": 6, "disagree": 0}, "on_each_pair's_order": {"agree": 8, "disagree": 5, "too_close_to_tell": 2}}, "r²SCAN against r²SCAN+rVV10": {"on_each_member's_sign": {"agree": 6, "disagree": 0}, "on_each_pair's_order": {"agree": 12, "disagree": 0, "too_close_to_tell": 3}, "mean_difference": 5.53, "mean_absolute_difference_as_percent_of_the_mean_size": 2.7, "mean_absolute_difference_in_changes_between_members_as_percent_of_their_mean_size": 47.4}, "PBEsol against r²SCAN+rVV10": {"on_each_member's_sign": {"agree": 6, "disagree": 0}, "on_each_pair's_order": {"agree": 9, "disagree": 1, "too_close_to_tell": 5}, "mean_difference": -14.5, "mean_absolute_difference_as_percent_of_the_mean_size": 5.9, "mean_absolute_difference_in_changes_between_members_as_percent_of_their_mean_size": 71.1}, "LDA against r²SCAN+rVV10": {"on_each_member's_sign": {"agree": 6, "disagree": 0}, "on_each_pair's_order": {"agree": 8, "disagree": 3, "too_close_to_tell": 4}, "mean_difference": -9.75, "mean_absolute_difference_as_percent_of_the_mean_size": 5.6, "mean_absolute_difference_in_changes_between_members_as_percent_of_their_mean_size": 113.4}, "HSE06 against r²SCAN+rVV10": {"on_each_member's_sign": {"agree": 6, "disagree": 0}, "on_each_pair's_order": {"agree": 12, "disagree": 0, "too_close_to_tell": 3}, "mean_difference": 5.65, "mean_absolute_difference_as_percent_of_the_mean_size": 2.2, "mean_absolute_difference_in_changes_between_members_as_percent_of_their_mean_size": 28.5}}}, {"quantity": "the barrier on the lowest free path found, in meV per formula unit", "methods_and_checks": ["DFT, from structures that the learned potential PET-MAD proposed. Each semilocal functional has its own relaxations, and any other method is a single point on those of r²SCAN+rVV10. A barrier is its top over the starting state, so it leaves out the larger climb from any lower structure on the way. On a free path the rows of atoms needn't reverse in step, so its barrier depends on the cell's size. The main method is r²SCAN+rVV10. The other methods have only the saddle that is highest in the main one. Barriers have no measured values. The nearest checks against measurements follow, for r²SCAN+rVV10. The steepest slope of a uniform reversal's energy against its polarisation, in stress-free cells, against alloy films' coercive fields: 4.0 times as large on 9 values (mark 50%). This missed our marks. In clamped AlScN it's 6 times. Films switch by nuclei and moving walls. That slope's relative changes, against those of coercive fields: the changes are 39% off; 12 of 14 go the right way. This met our marks."], "members": [{"member": "n = 0 (Ga36Sc12N48)", "r²SCAN+rVV10": 95.4, "r²SCAN": 90.7, "PBEsol": 88.7, "LDA": 94.4, "HSE06": 88.1}, {"member": "n = 1 (Ga35Sc12BN48)", "r²SCAN+rVV10": 85.5, "r²SCAN": 81.0, "PBEsol": 79.6, "LDA": 84.9, "HSE06": 78.3}, {"member": "n = 2 (Ga34Sc12B2N48)", "r²SCAN+rVV10": 87.3, "r²SCAN": 83.3, "PBEsol": 80.9, "LDA": 85.9, "HSE06": 80.5}, {"member": "n = 4 (Ga32Sc12B4N48)", "r²SCAN+rVV10": 77.3, "r²SCAN": 78.1, "PBEsol": 66.8, "LDA": 67.7, "HSE06": 75.0}, {"member": "n = 6 (Ga30Sc12B6N48)", "r²SCAN+rVV10": 64.3, "r²SCAN": 62.1, "PBEsol": 57.9, "LDA": 60.3, "HSE06": 58.2}, {"member": "n = 8 (Ga28Sc12B8N48)", "r²SCAN+rVV10": 36.1, "r²SCAN": 30.3, "PBEsol": 40.9, "LDA": 43.3, "HSE06": 27.9}], "agreement": {"margin": 2.0, "all methods": {"on_each_member's_sign": {"agree": 6, "disagree": 0}, "on_each_pair's_order": {"agree": 14, "disagree": 0, "too_close_to_tell": 1}}, "r²SCAN against r²SCAN+rVV10": {"on_each_member's_sign": {"agree": 6, "disagree": 0}, "on_each_pair's_order": {"agree": 14, "disagree": 0, "too_close_to_tell": 1}, "mean_difference": -3.4, "mean_absolute_difference_as_percent_of_the_mean_size": 4.9, "mean_absolute_difference_in_changes_between_members_as_percent_of_their_mean_size": 11.0}, "PBEsol against r²SCAN+rVV10": {"on_each_member's_sign": {"agree": 6, "disagree": 0}, "on_each_pair's_order": {"agree": 14, "disagree": 0, "too_close_to_tell": 1}, "mean_difference": -5.18, "mean_absolute_difference_as_percent_of_the_mean_size": 9.1, "mean_absolute_difference_in_changes_between_members_as_percent_of_their_mean_size": 21.1}, "LDA against r²SCAN+rVV10": {"on_each_member's_sign": {"agree": 6, "disagree": 0}, "on_each_pair's_order": {"agree": 14, "disagree": 0, "too_close_to_tell": 1}, "mean_difference": -1.57, "mean_absolute_difference_as_percent_of_the_mean_size": 5.3, "mean_absolute_difference_in_changes_between_members_as_percent_of_their_mean_size": 25.3}, "HSE06 against r²SCAN+rVV10": {"on_each_member's_sign": {"agree": 6, "disagree": 0}, "on_each_pair's_order": {"agree": 14, "disagree": 0, "too_close_to_tell": 1}, "mean_difference": -6.32, "mean_absolute_difference_as_percent_of_the_mean_size": 8.5, "mean_absolute_difference_in_changes_between_members_as_percent_of_their_mean_size": 9.0}}}, {"quantity": "the polarisation that reverses by the layered hexagonal structure, in μC/cm²", "methods_and_checks": ["DFT, from structures that the learned potential PET-MAD proposed. Each semilocal functional has its own relaxations, and any other method is a single point on those of r²SCAN+rVV10. The nearest checks against measurements follow, for r²SCAN+rVV10. The polarisation, against the remanent one of AlScN, AlBN, AlYN, AlGdN, GaScN and ZnMgO films: 7% off on 15 values (mark 10%); the changes are 37% off; 6 of 6 go the right way. This met our marks."], "members": [{"member": "n = 0 (Ga36Sc12N48)", "r²SCAN+rVV10": 121.4, "r²SCAN": 121.1, "PBEsol": 121.5, "LDA": 123.7}, {"member": "n = 1 (Ga35Sc12BN48)", "r²SCAN+rVV10": 121.4, "r²SCAN": 121.2, "PBEsol": 121.5, "LDA": 123.6}, {"member": "n = 2 (Ga34Sc12B2N48)", "r²SCAN+rVV10": 122.0, "r²SCAN": 121.9, "PBEsol": 122.2, "LDA": 124.3}, {"member": "n = 4 (Ga32Sc12B4N48)", "r²SCAN+rVV10": 126.4, "r²SCAN": 126.2, "PBEsol": 126.6, "LDA": 128.7}, {"member": "n = 6 (Ga30Sc12B6N48)", "r²SCAN+rVV10": 122.3, "r²SCAN": 122.4, "PBEsol": 122.5, "LDA": 124.4}, {"member": "n = 8 (Ga28Sc12B8N48)", "r²SCAN+rVV10": 123.3, "r²SCAN": 123.2, "PBEsol": 123.6, "LDA": 125.7}], "agreement": {"margin": 0.3, "all methods": {"on_each_member's_sign": {"agree": 6, "disagree": 0}, "on_each_pair's_order": {"agree": 13, "disagree": 0, "too_close_to_tell": 2}}, "r²SCAN against r²SCAN+rVV10": {"on_each_member's_sign": {"agree": 6, "disagree": 0}, "on_each_pair's_order": {"agree": 13, "disagree": 0, "too_close_to_tell": 2}, "mean_difference": -0.133, "mean_absolute_difference_as_percent_of_the_mean_size": 0.1, "mean_absolute_difference_in_changes_between_members_as_percent_of_their_mean_size": 7.7}, "PBEsol against r²SCAN+rVV10": {"on_each_member's_sign": {"agree": 6, "disagree": 0}, "on_each_pair's_order": {"agree": 13, "disagree": 0, "too_close_to_tell": 2}, "mean_difference": 0.183, "mean_absolute_difference_as_percent_of_the_mean_size": 0.1, "mean_absolute_difference_in_changes_between_members_as_percent_of_their_mean_size": 4.2}, "LDA against r²SCAN+rVV10": {"on_each_member's_sign": {"agree": 6, "disagree": 0}, "on_each_pair's_order": {"agree": 13, "disagree": 0, "too_close_to_tell": 2}, "mean_difference": 2.27, "mean_absolute_difference_as_percent_of_the_mean_size": 1.8, "mean_absolute_difference_in_changes_between_members_as_percent_of_their_mean_size": 5.8}}}]}